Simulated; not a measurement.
{"formula": "Tl2SrZnF6", "space_group": "C2/m", "property": "spin–orbit splittings at the band edges", "method": {"name": "r²SCAN with spin–orbit coupling", "program": "dft", "known_error": "In our tests on 11 semiconductors with no atom heavier than tellurium, r²SCAN's split-off energies were typically 5% under the measured ones (in Carrier and Wei, arXiv:cond-mat/0403409), while its gaps are usually too narrow, and its spin splittings have had only one test against measurement (Sakano et al., arXiv:1205.3005)."}, "notes": ["The bands, and so the gap, were made self-consistent with spin–orbit coupling, with no atom moved.", "The crystal has an inversion, which with time reversal keeps every level twofold, so no band's spins are split.", "Coordinates of k are in the reciprocal axes of the conventional cell.", "The remaining notes are on the crystal's structure and ground state.", "Without spin–orbit coupling, the gap in r²SCAN of a halide of Tl or Pb is typically about 10% too narrow.", "With spin–orbit coupling a gap in r²SCAN is usually too narrow, so it needn't be nearer the real one than the gap without."], "values": {"r²SCAN_gap_without_the_coupling_eV": 4.53, "r²SCAN_gap_with_the_coupling_eV": 4.32, "valence_top_at": "near k = (0.99, 0.12, 0.01)", "conduction_bottom_at": "zone-boundary point k = (1, 0, 0)", "valence_spin_splitting_meV": 0, "valence_spin_splitting_coefficient_α_eV_Å": 0, "conduction_spin_splitting_meV": 0, "conduction_spin_splitting_coefficient_α_eV_Å": 0}, "structure": {"cell": {"a": 10.567, "b": 6.084, "c": 6.335, "beta": 124.36}, "sites": [["Tl", "4i", 0.2394, 0, 0.7249], ["Sr", "2a", 0, 0, 0], ["Zn", "2d", 0, 0.5, 0.5], ["F", "4i", 0.2722, 0, 0.2227], ["F", "8j", 0.0357, 0.2613, 0.3117]], "relaxed_in": "r²SCAN", "starting_structure": "a calculated one from the Alexandria database"}, "ground_state": {"method": "r²SCAN", "program": "dft", "energy_above_hull_meV_per_atom": 49, "magnetic_order": "none"}, "notes_on_the_results": {"notes": ["Without the coupling, neither edge is a threefold level that lies clear of the other bands, so no split-off energy is given."]}, "run_times": {"this_property": ["r²SCAN+SOC single point with band energies (10 atoms, 60 k-points, with a search for the band edges over many further k-points): 15 s on 16 vCPUs (Intel Xeon)."]}}